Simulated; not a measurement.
{"formula": "Y2Co2Zn", "space_group": "Immm", "property": "optical response and colour of a metal", "method": {"name": "r²SCAN", "program": "dft", "known_error": "In our tests on 21 metals, its reflectance near 633 nm missed the measured one by 4 percentage points in the median, but by 19 to 28 in copper, TiN and AuAl₂, and in an earlier test by 38 in VN."}, "notes": ["The spectrum is that of independent particles, without local fields or spin–orbit coupling. The free electrons' damping isn't calculated, but taken as 0.1 eV. The transitions between bands are smeared by 0.1 eV, and their lifetimes, which would smooth peaks and dips, are left out.", "A reflectance is a flat surface's at normal incidence, and the colour is that of its mirror reflection in daylight. They and ε are means over polarisations. The film is free-standing and has that mean ε, and the sunlight is AM1.5G. The sphere is far smaller than the wavelength, and a value for a range is a mean over photon energy.", "These are the figures of the magnetic order that is given, and can change much with that order. The plasma energy and colour can be far off if the moments are false.", "The lowest plasmon is taken as the first energy at which ε₁ rises through zero with an ε₂ under 2, or under 5 if that zero is sharp. The strongest peak of energy loss can lie far higher. Over 8 eV ε₁ often grazes zero, so the plasmon can be many eV wide, and another zero could have counted. Its energy hasn't been tested against measurement.", "The remaining notes are on the crystal's structure and ground state.", "r²SCAN puts the magnetic metals Cr, Fe and Co too low in energy beside many of their compounds, so one that has been made can seem unstable, most of all where that element is among its competing phases.", "r²SCAN can give a metal moments that are too large, or that the real one lacks, and can choose the wrong order."], "structure": {"cell": {"a": 4.35, "b": 4.923, "c": 8.695}, "sites": [["Y", "4i", 0, 0, 0.3062], ["Co", "4g", 0, 0.2591, 0], ["Zn", "2b", 0, 0.5, 0.5]], "relaxed_in": "r²SCAN", "starting_structure": "a calculated one, made by putting other elements into a structure from the Materials Project or the Crystallography Open Database and relaxing it with the learned potential PET-OMat"}, "values": {"unscreened_plasma_energy_of_free_electrons_eV": 3.75, "least_unscreened_plasma_energy_over_polarisations_eV": 3.13, "polarisation_of_plasmon_and_onset": "along a", "lowest_plasmon_eV": 13.09, "interband_onset_eV": null, "reflectance_percent": {"450 nm": 54, "550 nm": 51, "633 nm": 54, "650 nm": 54}, "permittivity_at_633_nm": {"ε1": 0.0, "ε2": 20}, "interband_ε2": {"0.5 eV": 37, "0.75 eV": 31, "1 eV": 26, "1.25 eV": 28, "1.5 eV": 25, "2 eV": 19, "3 eV": 14, "5 eV": 5.6}, "plasmonic_quality_−ε1/ε2_at_633_nm": 0.0, "colour_CIELAB": {"L*": 77, "a*": 2, "b*": -1, "C*": 3}, "sunlight_absorbed_by_an_opaque_piece_percent": 44, "daylight_through_a_10_nm_film_percent": 25, "width_of_hyperbolic_range_eV": 0.0, "absorption_of_a_small_sphere_in_water_um2_per_um3": {"400 to 700 nm": 16, "700 to 1350 nm": 5.5}, "mean_interband_ε2_from_800_to_2500_nm": 29}, "ground_state": {"method": "r²SCAN", "program": "dft", "energy_above_hull_meV_per_atom": 55, "magnetic_order": "ferromagnetic"}, "notes_on_the_results": {"notes": ["The free electrons' plasma energy is 3.75 eV (4.4 along a, 3.7 along b and 3.1 along c). The plasmon is given for light polarised along a, where the crystal conducts best. With the transitions between bands, the lowest plasmon lies at 13.09 eV, where that polarisation's ε₁ rises through zero and ε₂, with the free electrons' part, is 0.69.", "For light polarised along a, the ε₂ of the transitions between bands is already over 1 at 0.3 eV, the lowest energy that is looked at, so no onset is given. A clear window, in which it stays under 1 just above the plasmon, is looked for only where the plasmon lies under 5 eV.", "At 633 nm, by axis, ε is −3.3 + 19i along a, 2.5 + 23i along b and 0.75 + 17i along c. Depending on the polarisation, it reflects 56% along a, 54% along b and 50% along c, a contrast of 6 points.", "The absorption of a small sphere of it in water has no strong, clear peak between 0.5 and 5 eV, but rises to 92 μm² per μm³ by 5 eV. The sphere's plasmon needs ε₁ near −3.5 and a small ε₂.", "From 0.75 eV to 2.77 eV, ε₁ is negative for one polarisation and positive for another. But to count as hyperbolic it has to be larger in size than ε₂ in both, and no such range is 0.05 eV wide. Within that stretch it comes nearest at 0.98 eV, where ε is −6.2 + 27i along a, 6.4 + 28i along b and 6.0 + 27i along c."]}, "run_times": {"this_property": ["r²SCAN single point with independent-particle optics (5 atoms, 960 k-points, 48 empty bands, k·p interpolation between the k-points, spin-polarised): 35 min on 4 vCPUs (Intel Xeon 6975P-C)."]}}